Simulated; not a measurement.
{"formula": "Ba2Zn6In", "space_group": "P-3m1", "property": "electric field gradients and quadrupole couplings", "method": {"name": "r²SCAN", "program": "dft", "known_error": "In our tests on 74 crystals, 83 quadrupole couplings of various elements lay typically 10% from the measured ones, and within 25% four times in five, though small ones can be far off."}, "notes": ["The gradients are for atoms at rest. Vzz is the tensor's principal value of largest size. A coupling is the size of eQVzz/h, for the isotope's tabulated quadrupole moment Q (Stone, IAEA, INDC(NDS)-0833, 2021).", "Spin–orbit coupling is left out, which can move the gradients at and beside In. In our tests it moved some heavy elements' by next to nothing, and Bi's in Bi₂Se₃ by over half."], "caution": "Some of these results are doubtful; see the notes after them.", "values": {"sites": {"Ba": {"Vzz_1e21_V_per_m2": -2.36, "asymmetry": 0.0, "isotope": "137Ba", "quadrupole_coupling_size_MHz": 13.5, "highest_NQR_line_MHz": 6.73}, "Zn": {"Vzz_1e21_V_per_m2": -2.03, "asymmetry": 0.09, "isotope": "67Zn", "quadrupole_coupling_size_MHz": 6.0, "highest_NQR_line_MHz": 1.8}, "In": {"Vzz_1e21_V_per_m2": 7.23, "asymmetry": 0.0, "Vzz_axis": "along c", "isotope": "115In", "quadrupole_coupling_size_MHz": 135, "highest_NQR_line_MHz": 22.5}}}, "structure": {"cell": {"a": 6.163, "c": 6.301}, "sites": [["Ba", "2d", "1/3", "2/3", 0.1535], ["Zn", "6i", 0.1808, 0.8192, 0.6392], ["In", "1a", 0, 0, 0]], "relaxed_in": "r²SCAN", "starting_structure": "a guess, made by putting other elements into a known structure and scaling its cell"}, "ground_state": {"method": "r²SCAN", "program": "dft", "energy_above_hull_meV_per_atom": 122, "magnetic_order": "none"}, "notes_on_the_results": {"notes": ["By Löwdin's projections, In's p orbital along the axis of Vzz holds 0.98 electrons, and the two across it 0.97 each on average. These counts move charge from anions to cations, so they compare only between sites with like neighbours, and to about 0.03 electron. In our tests an imbalance of under 0.2 electron followed the gradient poorly.", "At Ba and Zn, a coarser mesh of k-points may change the gradient by up to a quarter, or by 0.04 × 10²¹ V/m² where it is small."]}, "run_times": {"this_property": ["r²SCAN single point with electric field gradients, 2 runs (9 atoms): 8 s (1,080 k-points) and 15 s (13×13×13 k-mesh) on 16 vCPUs (AMD EPYC).", "r²SCAN single point (9 atoms, 486 k-points): 20 s on 4 vCPUs (AMD EPYC).", "Together these used 7.5 vCPU-minutes."]}}